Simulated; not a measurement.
{"formula": "Cr8Co", "space_group": "I4/mmm", "property": "altermagnetism and spin splitting", "method": {"name": "r²SCAN", "program": "dft", "known_error": "Its classing of a given order agreed with a second analysis for all 137 antiferromagnets in our tests, so it is as sure as the calculated order and structure."}, "notes": ["The remaining notes are on the crystal's structure and ground state.", "r²SCAN puts the magnetic metals Cr, Fe and Co too low in energy beside many of their compounds, so one that has been made can seem unstable, most of all where that element is among its competing phases.", "r²SCAN can give a metal moments that are too large, or that the real one lacks, and can choose the wrong order."], "structure": {"cell": {"a": 8.771, "c": 2.952}, "sites": [["Cr", "8h", 0.335, 0.335, 0], ["Cr", "8i", 0.3314, 0, 0], ["Co", "2a", 0, 0, 0]], "relaxed_in": "r²SCAN", "starting_structure": "a calculated one from the Alexandria database"}, "values": {"is_altermagnet": false, "largest_spin_moment_within_a_sphere_μB": 2.45}, "ground_state": {"method": "r²SCAN", "program": "dft", "energy_above_hull_meV_per_atom": 72, "magnetic_order": "antiferromagnetic"}, "notes_on_the_results": {"notes": ["In the calculated order, spins are opposed in all of the Cr1–Cr2 pairs at 2.53 Å and in all of the Cr2–Cr2 pairs at 2.56 Å. An element's sites are numbered as they come in the structure. The real crystal's pattern can be another.", "It isn't an altermagnet, since a translation takes one spin's atoms to the other's, which makes the two spins' bands the same at every k-point. None of the orders that were searched is one."]}}